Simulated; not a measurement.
{"formula": "BaSe2S", "space_group": "P-42_1m", "property": "refractive index and optical absorption", "method": {"name": "r²SCAN+rVV10 by independent particles, moved to HSE06's gap, without excitons, local fields, phonons or spin–orbit coupling", "program": "dft", "known_error": "In our tests on 54 crystals with direct gaps over 1.2 eV, it missed the refractive index measured below the gap by 3% on average, while Abbe numbers were about a quarter too high, and absorption near the edge was often only half the measured."}, "notes": ["Local fields, which are strong in a molecule or a molecular ion, would lower the index most along its bonds, and can halve the birefringence.", "The onsets share the error of HSE06's gap. In our tests on 150 semiconductors to which it gave 1 to 4 eV, HSE06 missed the measured gap by 0.3 eV on average, and was up to about 1 eV too narrow in ionic ones.", "Coordinates of k are in the reciprocal axes of the conventional cell.", "The remaining notes are on the crystal's structure and ground state.", "The gap in r²SCAN+rVV10 is typically 20 to 30% too narrow, by our tests."], "caution": "Some of these results are doubtful; see the notes after them.", "values": {"refractive_index_at_long_wavelengths": 2.55, "electronic_permittivity": 6.5, "refractive_index_at_589_nm": 2.81, "refractive_index_at_589_nm_by_polarisation": {"across c": 2.9, "along c": 2.62}, "birefringence_at_long_wavelengths": 0.171, "birefringence_at_589_nm": 0.283, "abbe_number": null, "onset_of_direct_absorption_at_1_per_μm_eV": 2.21, "onset_above_band_gap_eV": 0.29, "onset_of_direct_absorption_at_10_per_μm_eV": 3.11, "direct_absorption_at_589_nm_per_μm": 0.27, "efficiency_of_an_ideal_solar_cell_0.5_μm_thick_by_direct_absorption_percent": 15.8}, "structure": {"cell": {"a": 7.139, "c": 4.301}, "sites": [["Ba", "2a", 0, 0, 0], ["Se", "4e", 0.1872, 0.6872, 0.4787], ["S", "2c", 0, 0.5, 0.1984]], "relaxed_in": "r²SCAN+rVV10", "starting_structure": "a calculated one from the Open Quantum Materials Database"}, "ground_state": {"method": "r²SCAN+rVV10", "program": "dft", "energy_above_hull_meV_per_atom": 52, "magnetic_order": "none"}, "notes_on_the_results": {"notes": ["Every transition is moved up by 0.64 eV, which makes the least direct gap 2.02 eV, as in HSE06. The band gap in HSE06 is 1.92 eV, and without phonons nothing is absorbed between the two.", "The transition across r²SCAN+rVV10's least direct gap, at a point near k = (0, 0, 0.05), is forbidden or nearly so: its Kane energy 2|p|²/m is under 0.01 eV. The first transition at that point whose mean Kane energy is 1 eV or more lies 1.17 eV higher.", "Some polarisation reaches 1 per μm at 2.20 eV, and at 2.62 eV all of them do, a spread of 0.42 eV. By axis, it is first reached at 2.20 eV across c and 2.62 eV along c.", "Up to 9 eV, the mean ε₂, smoothed, has 5 peaks, of which the lowest in energy and the most prominent are 7.8 at 4.2 eV, 7.4 at 5.0 eV, 8.1 at 5.8 eV and 8.0 at 7.6 eV.", "Light of 589 nm lies above the direct gap, so the index there is the real part of a complex one, which we haven't tested and which can change fast with the wavelength. The mean index rises by 0.1933 from 656 to 486 nm, for an Abbe number of 9.4, which doesn't count, since the crystal absorbs at or near those wavelengths.", "Sunlight (AM1.5G) offers 16.4 mA/cm² above the band gap of 1.92 eV, of which a film 500 nm thick on a mirror, with no reflection at its front, absorbs 10.6 by direct transitions. With only the radiative loss of a perfect absorber with that gap, a film's efficiency would be 15.8%.", "Spin–orbit coupling, which is left out, narrows the band gap by 0.06 eV, and may move the onsets by as much."]}, "run_times": {"this_property": ["HSE06 single point with band energies (8 atoms, 64 k-points, bands at 2 k-points): 26 s on 16 vCPUs (AMD EPYC).", "r²SCAN+rVV10 single point with independent-particle optics, 2 runs (8 atoms, 72 k-points): 21 s (1 k-point for the optics, 23 empty bands) and 3.1 min (50 empty bands) on 4 vCPUs (AMD EPYC).", "Together these used 21 vCPU-minutes."]}}